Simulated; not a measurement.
{"formula": "ZrAsH", "space_group": "P-6m2", "property": "electric field gradients and quadrupole couplings", "method": {"name": "r²SCAN", "program": "dft", "known_error": "In our tests on 74 crystals, 83 quadrupole couplings of various elements lay typically 10% from the measured ones, and within 25% four times in five, though small ones can be far off."}, "notes": ["The gradients are for atoms at rest. Vzz is the tensor's principal value of largest size. A coupling is the size of eQVzz/h, for the isotope's tabulated quadrupole moment Q (Stone, IAEA, INDC(NDS)-0833, 2021).", "Our tests had no ²H."], "caution": "Some of these results are doubtful; see the notes after them.", "structure": {"cell": {"a": 3.635, "c": 3.648}, "sites": [["Zr", "1a", 0, 0, 0], ["As", "1d", "1/3", "2/3", 0.5], ["H", "1e", "2/3", "1/3", 0]], "relaxed_in": "r²SCAN", "starting_structure": "a calculated one from the Alexandria database"}, "values": {"sites": {"Zr": {"Vzz_1e21_V_per_m2": -1.07, "asymmetry": 0.0, "isotope": "91Zr", "quadrupole_coupling_size_MHz": 4.55, "highest_NQR_line_MHz": 1.36}, "As": {"Vzz_1e21_V_per_m2": 1.45, "asymmetry": 0.0, "Vzz_axis": "along c", "isotope": "75As", "quadrupole_coupling_size_MHz": 10.9, "highest_NQR_line_MHz": 5.45}, "H": {"Vzz_1e21_V_per_m2": -0.61, "asymmetry": 0.0, "isotope": "2H", "quadrupole_coupling_size_MHz": 0.042, "highest_NQR_line_MHz": 0.032}}}, "ground_state": {"method": "r²SCAN", "program": "dft", "energy_above_hull_meV_per_atom": 0, "magnetic_order": "none"}, "notes_on_the_results": {"notes": ["By Löwdin's projections, As's p orbital along the axis of Vzz holds 1.26 electrons, and the two across it 1.28 each on average. These counts move charge from anions to cations, so they compare only between sites with like neighbours, and to about 0.03 electron. In our tests an imbalance of under 0.2 electron followed the gradient poorly.", "At Zr and H, a coarser mesh of k-points may change the gradient by up to a quarter, or by 0.04 × 10²¹ V/m² where it is small.", "The remaining notes are on the crystal's structure and ground state.", "The ground state's bands, in r²SCAN, touch or overlap only slightly, and that functional can close a real gap."]}, "run_times": {"this_property": ["r²SCAN single point with electric field gradients (3 atoms, 31×31×31 k-mesh): 9 s on 16 vCPUs (Intel Xeon).", "r²SCAN single point with electric field gradients (3 atoms, 11,638 k-points): 21 s on 4 vCPUs (Intel Xeon).", "r²SCAN single point (3 atoms, 18×18×18 k-mesh): 16 s on 4 vCPUs (Intel Xeon).", "Together these used 4.9 vCPU-minutes."]}}